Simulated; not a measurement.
{"series": "Added Cl atoms in amorphous In–Ga–Zn oxides in which Zn is 1/2 of the cations", "what_changes": "how much of the rest is Ga, in place of In, and the rate of cooling where the members' names differ in it", "about": "These values are gathered from the members' own records, and the series may have further members that aren't given here. A pair of members is compared in the methods that have both. The methods disagree on it if two put it in opposite orders, each by more than any stated margin, and it's otherwise too close to tell if one is within that margin. Signs are counted likewise. A percentage is null where the mean size is within the margin. Agreement between methods doesn't show that they're right.", "quantities": [{"quantity": "the mean over sites of the barrier of the lowest hop found at charge −1 (Cl moves to another place), in eV", "methods_and_checks": ["Plane-wave PAW DFT in our DFT code, in periodic amorphous cells of about 72 metal atoms that a learned potential quenched and r²SCAN relaxed. r²SCAN found the structures, and the hybrids are single points there. DD-PBE0 has 1/ε∞ of exact exchange, and HISS is a double range-separated hybrid. Each site is an O that was chosen at random, apart from its cell's others. \"HSE06, relaxed\" is no single point, but has each structure converged again in HSE06. At each charge DFT relaxed starting structures about the site. Where a first round of those gave a form of the wanted sort, with an even number of electrons, a learned potential proposed more. The lowest form of that sort was taken, which needn't be the lowest in the cell. Where hops were searched, it then settled, step by step, into any lower minimum that it reaches with its charge kept, either over less than 0.2 eV or, if that minimum is no hop away, by a way no higher than its lowest hop. The film wasn't annealed about it. Only the ion Cl⁻ was searched, between the film's atoms or in the place of an O that it pushes out. The first starts lay within about 3.5 Å of the chosen O, and were followed wherever they relaxed to. A hop moves the defect by over 1.5 Å, or changes which anions are bonded to each other. It keeps its charge all the way, and in r²SCAN has a barrier back of at least 0.15 eV. Ways on which the charge leaves for a band weren't aimed at, and don't count. A move of under 2.5 Å counts only if the ion both loses a metal and gains one. Changing places with an O was hardly searched. A hop may only cross the void that it's in, and leaving that can take several times as much, so the lowest doesn't show how mobile it is. A hop's barrier is r²SCAN's highest saddle over the start, with no zero-point energy or correction for images. Where it has several, those within 0.1 eV of that one were tested too, and some lower ones, as where its prefactor is large. Its rate adds the waiting time over any of them that lengthens the wait by a quarter or more in some method. An untested one may still be the slowest. A rate is along that one way, and counts no time in any minimum but the start. A hop's end may fall further. A single hop may be undone, so these aren't the activation energies of diffusion. A hop is a site's lowest of its sort in r²SCAN, even where the defect would sooner ionise. A site has no value where none of that sort was converged, and may have none where its search suggests a lower one, so those that have one needn't be typical. Nor has it one in a method in which the hop is shallow, with a filled level at its start or a counted saddle over the conduction edge or within 0.3 eV of it. Of a site's hops that end with the same sort of bonds among anions, only the lowest counts, and none does where a lower way was left unjoined. Two sites that lead to one form and hop count once. The methods share their sites, so they can agree on a difference that is only the sites' scatter. At 14 sites of seven such defects in two compositions, r²SCAN's search was repeated with about twice the starts and paths. Two, of F and Cl in an O's place, found lower starts and hadn't ended. Of the others' 14 lowest barriers, eight stayed within 0.05 eV, and six fell, by 3 to 23%, so a lower hop is often missed. Converged again in cells four times as large, in r²SCAN at the lower cutoff, 13 barriers moved by 0.06 eV (root mean square; 4% of their mean), and one of them by about 20%. Another, which moves 26 atoms, didn't converge there. At the same structures, 94 r²SCAN barriers, none of them O₂'s, differed in VASP by 0.05 eV (root mean square; 4% of their mean), and the oxide ion's by 9%. Against the RPA at the same structures, 131 barriers of F, Cl, N₂ and the oxide ion differed by 8% in r²SCAN, 4% in HSE06, 5% in DD-PBE0 and 14% in HISS (root mean squares, over their mean of 1.3 eV). These defects' prefactors weren't tested, and nor was the harmonic approximation. We know of no measured barrier or rate that is surely this defect's, so these values are unchecked."], "members": [{"member": "In:Ga:Zn = 1:0:1, cooled at 10 K/ps", "note": "Over 6 of 7 sites, with a standard error of about 0.28.", "r²SCAN": 1.43, "HSE06": 1.47, "DD-PBE0": 1.47, "HISS": 1.51, "HSE06, relaxed": 1.47}, {"member": "In:Ga:Zn = 5:1:6, cooled at 10 K/ps", "note": "Over 6 of 7 sites, with a standard error of about 0.22.", "r²SCAN": 1.55, "HSE06": 1.57, "DD-PBE0": 1.58, "HISS": 1.59, "HSE06, relaxed": 1.57}, {"member": "In:Ga:Zn = 1:1:2, cooled at 30 K/ps", "note": "Over 8 of 8 sites, with a standard error of about 0.20.", "r²SCAN": 1.49, "HSE06": 1.52, "DD-PBE0": 1.53, "HISS": 1.6, "HSE06, relaxed": 1.52}, {"member": "In:Ga:Zn = 0:1:1, cooled at 10 K/ps", "note": "Over 8 of 8 sites, with a standard error of about 0.24.", "r²SCAN": 1.3, "HSE06": 1.34, "DD-PBE0": 1.34, "HISS": 1.37, "HSE06, relaxed": 1.34}], "agreement": {"margin": 0.39, "all methods": {"on_each_member's_sign": {"agree": 4, "disagree": 0}, "on_each_pair's_order": {"agree": 0, "disagree": 0, "too_close_to_tell": 6}}, "HSE06 against r²SCAN": {"on_each_member's_sign": {"agree": 4, "disagree": 0}, "on_each_pair's_order": {"agree": 0, "disagree": 0, "too_close_to_tell": 6}, "mean_difference": 0.0325, "mean_absolute_difference_as_percent_of_the_mean_size": 2.3, "mean_absolute_difference_in_changes_between_members_as_percent_of_their_mean_size": null}, "DD-PBE0 against r²SCAN": {"on_each_member's_sign": {"agree": 4, "disagree": 0}, "on_each_pair's_order": {"agree": 0, "disagree": 0, "too_close_to_tell": 6}, "mean_difference": 0.0375, "mean_absolute_difference_as_percent_of_the_mean_size": 2.6, "mean_absolute_difference_in_changes_between_members_as_percent_of_their_mean_size": null}, "HISS against r²SCAN": {"on_each_member's_sign": {"agree": 4, "disagree": 0}, "on_each_pair's_order": {"agree": 0, "disagree": 0, "too_close_to_tell": 6}, "mean_difference": 0.075, "mean_absolute_difference_as_percent_of_the_mean_size": 5.2, "mean_absolute_difference_in_changes_between_members_as_percent_of_their_mean_size": null}, "HSE06, relaxed against r²SCAN": {"on_each_member's_sign": {"agree": 4, "disagree": 0}, "on_each_pair's_order": {"agree": 0, "disagree": 0, "too_close_to_tell": 6}, "mean_difference": 0.0325, "mean_absolute_difference_as_percent_of_the_mean_size": 2.3, "mean_absolute_difference_in_changes_between_members_as_percent_of_their_mean_size": null}}}, {"quantity": "the mean over sites of log10 of the rate per second of the lowest hop found at charge −1 (Cl moves to another place), at 400 °C", "methods_and_checks": ["Plane-wave PAW DFT in our DFT code, in periodic amorphous cells of about 72 metal atoms that a learned potential quenched and r²SCAN relaxed. r²SCAN found the structures, and the hybrids are single points there. DD-PBE0 has 1/ε∞ of exact exchange, and HISS is a double range-separated hybrid. Each site is an O that was chosen at random, apart from its cell's others. \"HSE06, relaxed\" is no single point, but has each structure converged again in HSE06. At each charge DFT relaxed starting structures about the site. Where a first round of those gave a form of the wanted sort, with an even number of electrons, a learned potential proposed more. The lowest form of that sort was taken, which needn't be the lowest in the cell. Where hops were searched, it then settled, step by step, into any lower minimum that it reaches with its charge kept, either over less than 0.2 eV or, if that minimum is no hop away, by a way no higher than its lowest hop. The film wasn't annealed about it. Only the ion Cl⁻ was searched, between the film's atoms or in the place of an O that it pushes out. The first starts lay within about 3.5 Å of the chosen O, and were followed wherever they relaxed to. A hop moves the defect by over 1.5 Å, or changes which anions are bonded to each other. It keeps its charge all the way, and in r²SCAN has a barrier back of at least 0.15 eV. Ways on which the charge leaves for a band weren't aimed at, and don't count. A move of under 2.5 Å counts only if the ion both loses a metal and gains one. Changing places with an O was hardly searched. A hop may only cross the void that it's in, and leaving that can take several times as much, so the lowest doesn't show how mobile it is. A hop's barrier is r²SCAN's highest saddle over the start, with no zero-point energy or correction for images. Where it has several, those within 0.1 eV of that one were tested too, and some lower ones, as where its prefactor is large. Its rate adds the waiting time over any of them that lengthens the wait by a quarter or more in some method. An untested one may still be the slowest. A rate is along that one way, and counts no time in any minimum but the start. A hop's end may fall further. A single hop may be undone, so these aren't the activation energies of diffusion. A hop is a site's lowest of its sort in r²SCAN, even where the defect would sooner ionise. A site has no value where none of that sort was converged, and may have none where its search suggests a lower one, so those that have one needn't be typical. Nor has it one in a method in which the hop is shallow, with a filled level at its start or a counted saddle over the conduction edge or within 0.3 eV of it. Of a site's hops that end with the same sort of bonds among anions, only the lowest counts, and none does where a lower way was left unjoined. Rates are from harmonic transition-state theory with quantum modes and no thermal expansion, times Skodje and Truhlar's tunnelling factor for a parabolic barrier. A prefactor is one saddle's rate divided by exp(−barrier/kT), so it includes the zero-point energy, which the barrier leaves out. Every method's rate has r²SCAN's prefactor, in which any other mode within 15 cm⁻¹ of zero counts as 15. Two sites that lead to one form and hop count once. The methods share their sites, so they can agree on a difference that is only the sites' scatter. At 14 sites of seven such defects in two compositions, r²SCAN's search was repeated with about twice the starts and paths. Two, of F and Cl in an O's place, found lower starts and hadn't ended. Of the others' 14 lowest barriers, eight stayed within 0.05 eV, and six fell, by 3 to 23%, so a lower hop is often missed. Converged again in cells four times as large, in r²SCAN at the lower cutoff, 13 barriers moved by 0.06 eV (root mean square; 4% of their mean), and one of them by about 20%. Another, which moves 26 atoms, didn't converge there. At the same structures, 94 r²SCAN barriers, none of them O₂'s, differed in VASP by 0.05 eV (root mean square; 4% of their mean), and the oxide ion's by 9%. Against the RPA at the same structures, 131 barriers of F, Cl, N₂ and the oxide ion differed by 8% in r²SCAN, 4% in HSE06, 5% in DD-PBE0 and 14% in HISS (root mean squares, over their mean of 1.3 eV). These defects' prefactors weren't tested, and nor was the harmonic approximation. We know of no measured barrier or rate that is surely this defect's, so these values are unchecked."], "members": [{"member": "In:Ga:Zn = 1:0:1, cooled at 10 K/ps", "note": "Over 5 of 7 sites, with a standard error of about 1.50. Those that have it needn't be typical.", "r²SCAN": 3.8, "HSE06": 3.4, "DD-PBE0": 3.3, "HISS": 2.9, "HSE06, relaxed": 3.3}, {"member": "In:Ga:Zn = 5:1:6, cooled at 10 K/ps", "note": "Over 6 of 7 sites, with a standard error of about 1.58.", "r²SCAN": 1.4, "HSE06": 1.2, "DD-PBE0": 1.2, "HISS": 1.1, "HSE06, relaxed": 1.3}, {"member": "In:Ga:Zn = 1:1:2, cooled at 30 K/ps", "note": "Over 8 of 8 sites, with a standard error of about 1.24.", "r²SCAN": 1.7, "HSE06": 1.5, "DD-PBE0": 1.4, "HISS": 1.0, "HSE06, relaxed": 1.5}, {"member": "In:Ga:Zn = 0:1:1, cooled at 10 K/ps", "note": "Over 8 of 8 sites, with a standard error of about 1.82.", "r²SCAN": 2.9, "HSE06": 2.6, "DD-PBE0": 2.6, "HISS": 2.3, "HSE06, relaxed": 2.6}], "agreement": {"margin": 2.57, "all methods": {"on_each_member's_sign": {"agree": 1, "disagree": 0, "too_close_to_tell": 3}, "on_each_pair's_order": {"agree": 0, "disagree": 0, "too_close_to_tell": 6}}, "HSE06 against r²SCAN": {"on_each_member's_sign": {"agree": 2, "disagree": 0, "too_close_to_tell": 2}, "on_each_pair's_order": {"agree": 0, "disagree": 0, "too_close_to_tell": 6}, "mean_difference": -0.275, "mean_absolute_difference_as_percent_of_the_mean_size": null, "mean_absolute_difference_in_changes_between_members_as_percent_of_their_mean_size": null}, "DD-PBE0 against r²SCAN": {"on_each_member's_sign": {"agree": 2, "disagree": 0, "too_close_to_tell": 2}, "on_each_pair's_order": {"agree": 0, "disagree": 0, "too_close_to_tell": 6}, "mean_difference": -0.325, "mean_absolute_difference_as_percent_of_the_mean_size": null, "mean_absolute_difference_in_changes_between_members_as_percent_of_their_mean_size": null}, "HISS against r²SCAN": {"on_each_member's_sign": {"agree": 1, "disagree": 0, "too_close_to_tell": 3}, "on_each_pair's_order": {"agree": 0, "disagree": 0, "too_close_to_tell": 6}, "mean_difference": -0.625, "mean_absolute_difference_as_percent_of_the_mean_size": null, "mean_absolute_difference_in_changes_between_members_as_percent_of_their_mean_size": null}, "HSE06, relaxed against r²SCAN": {"on_each_member's_sign": {"agree": 2, "disagree": 0, "too_close_to_tell": 2}, "on_each_pair's_order": {"agree": 0, "disagree": 0, "too_close_to_tell": 6}, "mean_difference": -0.275, "mean_absolute_difference_as_percent_of_the_mean_size": null, "mean_absolute_difference_in_changes_between_members_as_percent_of_their_mean_size": null}}}, {"quantity": "the mean over sites of the formation energy at charge −1, in eV", "methods_and_checks": ["Plane-wave PAW DFT in our DFT code, in periodic amorphous cells of about 72 metal atoms that a learned potential quenched and r²SCAN relaxed. r²SCAN found the structures, and the hybrids are single points there. DD-PBE0 has 1/ε∞ of exact exchange, and HISS is a double range-separated hybrid. Each site is an O that was chosen at random, apart from its cell's others. \"HSE06, relaxed\" is no single point, but has each structure converged again in HSE06. At each charge DFT relaxed starting structures about the site. Where a first round of those gave a form of the wanted sort, with an even number of electrons, a learned potential proposed more. The lowest form of that sort was taken, which needn't be the lowest in the cell. Where hops were searched, it then settled, step by step, into any lower minimum that it reaches with its charge kept, either over less than 0.2 eV or, if that minimum is no hop away, by a way no higher than its lowest hop. The film wasn't annealed about it. Only the ion Cl⁻ was searched, between the film's atoms or in the place of an O that it pushes out. The first starts lay within about 3.5 Å of the chosen O, and were followed wherever they relaxed to. A formation energy has the Fermi level at the same method's conduction edge, counts Cl from ½Cl₂ at rest, and has Kumagai and Oba's correction for a charge's images. A site that has no such form, as one that traps nothing, has no value. Two sites that lead to one form count once. The methods share their sites, so they can agree on a difference that is only the sites' scatter. At 30 sites of ten such defects in three compositions, r²SCAN's search was repeated with up to twice the starts and other random shakes. Of their 55 forms, 51 kept their energy within 0.05 eV. The other four differed by 0.3 to 0.5 eV (20 to 35% of r²SCAN's mean gap), two each way, so a search can miss a lower form. In cells four times as large, relaxed again in r²SCAN at the lower cutoff and with no new search, 55 formation energies moved by 0.13 eV, and 39 levels by 0.12 (root mean squares; both about 9% of that gap). Those of charged added O, of two holes and of two trapped electrons moved by up to 0.5. At the same structures, 16 r²SCAN levels differed in VASP by 0.04 eV, and 47 formation energies by 0.08 (root mean squares; 3 and 6% of that gap). No energy or level of this defect in an amorphous film was compared with a measurement, so those and their trends with composition are unchecked. In crystals, the enthalpies of making ZnCl₂, GaCl₃ and InCl₃ from their metals' oxides and Cl₂, with O₂ given off, were compared with measured ones, at 298 K and with r²SCAN's harmonic modes. HSE06's were 0.06 eV off for each Cl (a root mean square; 25% of these small enthalpies), within our bar of 0.2 eV, r²SCAN's 28%, DD-PBE0's 24% and HISS's 9%. HSE06's changes between metals were off by 12% of the measured changes, within our bar of 50%. None has dispersion, which would lower these open crystals, so errors may cancel there. HSE06's gap of amorphous InGaZnO₄ is 21% under measured ones, and DD-PBE0's and HISS's are 8 to 9% over."], "members": [{"member": "In:Ga:Zn = 1:0:1, cooled at 10 K/ps", "note": "Over 7 of 7 sites, with a standard error of about 0.11. Hops were searched at 7 sites, which lets a form settle lower.", "r²SCAN": -0.61, "HSE06": -0.44, "DD-PBE0": -0.75, "HISS": -1.0, "HSE06, relaxed": -0.48}, {"member": "In:Ga:Zn = 5:1:6, cooled at 10 K/ps", "note": "Over 7 of 7 sites, with a standard error of about 0.11. Hops were searched at 7 sites, which lets a form settle lower.", "r²SCAN": -0.68, "HSE06": -0.54, "DD-PBE0": -0.89, "HISS": -1.11, "HSE06, relaxed": -0.57}, {"member": "In:Ga:Zn = 1:1:2, cooled at 30 K/ps", "note": "Over 8 of 8 sites, with a standard error of about 0.13. Hops were searched at 7 sites, which lets a form settle lower.", "r²SCAN": -1.15, "HSE06": -1.05, "DD-PBE0": -1.53, "HISS": -1.63, "HSE06, relaxed": -1.08}, {"member": "In:Ga:Zn = 0:1:1, cooled at 10 K/ps", "note": "Over 8 of 8 sites, with a standard error of about 0.19. Hops were searched at 8 sites, which lets a form settle lower.", "r²SCAN": -1.42, "HSE06": -1.35, "DD-PBE0": -1.96, "HISS": -1.89, "HSE06, relaxed": -1.37}], "agreement": {"margin": 0.27, "all methods": {"on_each_member's_sign": {"agree": 4, "disagree": 0}, "on_each_pair's_order": {"agree": 4, "disagree": 0, "too_close_to_tell": 2}}, "HSE06 against r²SCAN": {"on_each_member's_sign": {"agree": 4, "disagree": 0}, "on_each_pair's_order": {"agree": 4, "disagree": 0, "too_close_to_tell": 2}, "mean_difference": 0.12, "mean_absolute_difference_as_percent_of_the_mean_size": 12.4, "mean_absolute_difference_in_changes_between_members_as_percent_of_their_mean_size": 11.7}, "DD-PBE0 against r²SCAN": {"on_each_member's_sign": {"agree": 4, "disagree": 0}, "on_each_pair's_order": {"agree": 4, "disagree": 0, "too_close_to_tell": 2}, "mean_difference": -0.318, "mean_absolute_difference_as_percent_of_the_mean_size": 32.9, "mean_absolute_difference_in_changes_between_members_as_percent_of_their_mean_size": 47.2}, "HISS against r²SCAN": {"on_each_member's_sign": {"agree": 4, "disagree": 0}, "on_each_pair's_order": {"agree": 4, "disagree": 0, "too_close_to_tell": 2}, "mean_difference": -0.443, "mean_absolute_difference_as_percent_of_the_mean_size": 45.9, "mean_absolute_difference_in_changes_between_members_as_percent_of_their_mean_size": 10.7}, "HSE06, relaxed against r²SCAN": {"on_each_member's_sign": {"agree": 4, "disagree": 0}, "on_each_pair's_order": {"agree": 4, "disagree": 0, "too_close_to_tell": 2}, "mean_difference": 0.09, "mean_absolute_difference_as_percent_of_the_mean_size": 9.3, "mean_absolute_difference_in_changes_between_members_as_percent_of_their_mean_size": 9.7}}}]}